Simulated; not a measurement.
{"formula": "NbRu6Al5", "space_group": "Cmmm", "property": "optical response and colour of a metal", "method": {"name": "r²SCAN", "program": "dft", "known_error": "In our tests on 21 metals, its reflectance near 633 nm missed the measured one by 4 percentage points in the median, but by 19 to 28 in copper, TiN and AuAl₂, and in an earlier test by 38 in VN."}, "notes": ["The spectrum is that of independent particles, without local fields or spin–orbit coupling. The free electrons' damping isn't calculated, but taken as 0.1 eV. The transitions between bands are smeared by 0.1 eV, and their lifetimes, which would smooth peaks and dips, are left out.", "A reflectance is a flat surface's at normal incidence, and the colour is that of its mirror reflection in daylight. They and ε are means over polarisations. The film is free-standing and has that mean ε, and the sunlight is AM1.5G. The sphere is far smaller than the wavelength, and a value for a range is a mean over photon energy. The dip is the lowest clear local minimum from 390 to 750 nm, and its place is only rough.", "The lowest plasmon is taken as the first energy at which ε₁ rises through zero with an ε₂ under 2, or under 5 if that zero is sharp. The strongest peak of energy loss can lie far higher. Over 8 eV ε₁ often grazes zero, so the plasmon can be many eV wide, and another zero could have counted. Its energy hasn't been tested against measurement."], "structure": {"cell": {"a": 4.268, "b": 12.743, "c": 6.047}, "sites": [["Nb", "2a", 0, 0, 0], ["Ru", "4l", 0, 0.5, 0.2563], ["Ru", "8n", 0, 0.169, 0.2526], ["Al", "2d", 0, 0, 0.5], ["Al", "4i", 0, 0.3334, 0], ["Al", "4j", 0, 0.3344, 0.5]], "relaxed_in": "r²SCAN", "starting_structure": "a guess, made by putting other elements into a known structure and scaling its cell"}, "values": {"unscreened_plasma_energy_of_free_electrons_eV": 4.63, "least_unscreened_plasma_energy_over_polarisations_eV": 4.32, "polarisation_of_plasmon_and_onset": "along a", "lowest_plasmon_eV": 23.04, "interband_onset_eV": null, "reflectance_percent": {"450 nm": 46, "550 nm": 39, "633 nm": 34, "650 nm": 34}, "permittivity_at_633_nm": {"ε1": 6.8, "ε2": 9.0}, "dip_in_reflectance": {"wavelength_nm": 690, "reflectance_percent": 33}, "interband_ε2": {"0.5 eV": 59, "0.75 eV": 28, "1 eV": 16, "1.25 eV": 9.6, "1.5 eV": 8.0, "2 eV": 8.8, "3 eV": 20, "5 eV": 8.9}, "colour_CIELAB": {"L*": 68, "a*": -2, "b*": -9, "C*": 9}, "sunlight_absorbed_by_an_opaque_piece_percent": 46, "daylight_through_a_10_nm_film_percent": 36, "width_of_hyperbolic_range_eV": 0.0, "absorption_of_a_small_sphere_in_water_um2_per_um3": {"400 to 700 nm": 9.8, "700 to 1350 nm": 11}, "mean_interband_ε2_from_800_to_2500_nm": 20}, "ground_state": {"method": "r²SCAN", "program": "dft", "energy_above_hull_meV_per_atom": 0, "magnetic_order": "none"}, "notes_on_the_results": {"notes": ["The free electrons' plasma energy is 4.63 eV (4.9 along a, 4.3 along b and 4.6 along c). The plasmon is given for light polarised along a, where the crystal conducts best. That polarisation's ε₁ first rises through zero at 1.57 eV, but with an ε₂ of 7.7 that is too damped to count as a plasmon. The lowest zero that is sharp, or has little loss, is the plasmon at 23.04 eV.", "Up to 8 eV, the mean ε₂ of the transitions between bands has a local peak of 20 at 3.0 eV. For light polarised along a, the ε₂ of the transitions between bands is already over 1 at 0.3 eV, the lowest energy that is looked at, so no onset is given. A clear window, in which it stays under 1 just above the plasmon, is looked for only where the plasmon lies under 5 eV.", "Between 0.5 and 5 eV, a small sphere of it in water absorbs with its most prominent peak at 1.49 eV, where its cross-section for each volume is 18 μm² per μm³ and ε is −2.4 + 7.5i for the polarisation that absorbs most. By 5 eV that cross-section has risen further, to 59. The sphere's plasmon needs ε₁ near −3.5 and a small ε₂.", "From 5.90 eV to 8 eV, the highest that is looked at, ε₁ is negative for one polarisation and positive for another, and that is the widest of several such stretches. But to count as hyperbolic it has to be larger in size than ε₂ in both, and no such range is 0.05 eV wide. Within that stretch it comes nearest at 6.35 eV, where ε is −0.37 + 6.4i along a, −0.72 + 7.5i along b and 0.73 + 7.7i along c."]}, "run_times": {"this_property": ["r²SCAN single point with independent-particle optics (12 atoms, 360 k-points, 180-point k-mesh for the optics, 151 bands, k·p interpolation between the k-points): 1.8 min on 4 vCPUs (Intel Xeon)."]}}